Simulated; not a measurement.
{"formula": "MgAg5Sb", "space_group": "P4/mmm", "property": "relaxed structure and formation energy", "method": {"name": "r²SCAN", "program": "dft", "known_error": "On alloys and other crystals with few anions or none in our tests, it missed measured formation enthalpies by 0.05 eV per atom and volumes by 1.5% on average. Its competing phases and elements may have used any of our builds. Put on one zero, their energies agreed within 0.13 meV per atom in nine of ten, but about one magnetic run in fifty ended in another state."}, "notes": ["A learned potential took the relaxation's first steps, and DFT finished it. No distortion of lower symmetry was looked for, except any that an order of spins or orbitals brings, so the crystal may be unstable against one.", "The values with spin–orbit coupling rest on a further run, with no atom moved. All the others leave it out.", "The hull is built from a list of measured and predicted phases of these elements, in the same method. Most of those were relaxed by a learned potential and then loosely by DFT, which in a few left the potential's cell as it was.", "In our tests the cohesive energies of 22 transition metals missed by 0.4 eV per atom on average, and a compound carries its elements' errors in proportion.", "The states at the Fermi level are averaged over about 0.1 eV.", "A label such as Ag1 counts that element's sites, in the structure's order.", "The formation energy is relative to hcp Mg, fcc Ag and rhombohedral Sb.", "Our list of phases has no other structure of this formula, so none was compared."], "values": {"formation_energy_eV_per_atom": 0.023, "energy_above_hull_meV_per_atom": 146, "cohesive_energy_eV_per_atom": 2.63, "band_gap_eV": 0.0, "states_at_fermi_level_per_eV_per_atom": 0.38, "unenhanced_sommerfeld_coefficient_mJ_per_K2_per_mol_of_atoms": 0.91, "density_g_per_cm3": 8.18, "volume_Å3_per_atom": 19.87, "magnetic_order": "none", "formation_energy_with_spin_orbit_eV_per_atom": 0.023, "band_gap_with_spin_orbit_eV": 0.0, "states_at_fermi_level_with_spin_orbit_per_eV_per_atom": 0.38, "dimensions_of_bonding": 3, "is_polar": false, "nearest_neighbours_Å": {"Ag–Sb": 2.89, "Ag–Ag": 2.91, "Mg–Ag": 2.91}, "neighbours": {"Mg": "12 Ag (8 at 2.91 and 4 at 2.92 Å) [cuboctahedron]", "Ag1": "8 Ag at 2.91 Å and 4 Mg at 2.92 Å [cuboctahedron]", "Ag2": "2 Sb at 2.89 Å, 2 Mg at 2.91 Å and 6 Ag (2 at 2.91 and 4 at 2.92 Å)", "Sb": "8 Ag at 2.89 Å [distorted cube]"}, "lowest_mixture_of_other_formulas": [{"formula": "Ag", "share_of_atoms": 0.714}, {"formula": "Mg3Sb2", "space_group": "Ia-3", "share_of_atoms": 0.238, "formation_energy_eV_per_atom": -0.517, "structure_is_from": "the Materials Project"}, {"formula": "Sb", "share_of_atoms": 0.048}], "energy_above_that_mixture_meV_per_atom": 146}, "structure": {"cell": {"a": 4.124, "c": 8.175}, "sites": [["Mg", "1a", 0, 0, 0], ["Ag", "1c", 0.5, 0.5, 0], ["Ag", "4i", 0, 0.5, 0.2519], ["Sb", "1d", 0.5, 0.5, 0.5]], "relaxed_in": "r²SCAN", "before_relaxation": {"source": "a calculated one from the Alexandria database", "space_group": "P4/mmm", "cell": {"a": 4.253, "c": 7.939}, "sites": [["Mg", "1a", 0, 0, 0], ["Ag", "1c", 0.5, 0.5, 0], ["Ag", "4i", 0, 0.5, 0.254], ["Sb", "1d", 0.5, 0.5, 0.5]]}}, "notes_on_the_results": {"notes": ["The Mg₃Sb₂ in the mixture lies 21 meV per atom below its usual form, which is in space group P-3m1 (COD 1539534).", "No lower state came from starting with parallel or opposed spins."]}, "run_times": {"relaxation_and_ground_state": ["The learned potential PET-MAD, first guess at the structure, which DFT may not use (7 atoms): 9 s on 4 vCPUs (AMD EPYC).", "r²SCAN single point, 12 runs: from 4 s (7 atoms, 216 k-points, light settings) to 56 s (14 atoms, 108 k-points, spin-polarised, light settings) on 4 vCPUs, summing to 4.8 min.", "r²SCAN relaxation (7 atoms, 294 k-points, 6 steps): 16 s on 4 vCPUs (Intel Xeon).", "r²SCAN relaxation (7 atoms, 648 k-points, 8 steps): 10 s on 16 vCPUs (AMD EPYC).", "r²SCAN single point with band energies (7 atoms, 300 k-points, bands at 160 k-points): 26 s on 4 vCPUs (Intel Xeon).", "r²SCAN single point with density of states (7 atoms, 128 k-points, 1,024-point k-mesh for the density of states): 26 s on 4 vCPUs (Intel Xeon).", "r²SCAN+SOC single point with density of states (7 atoms, 128 k-points, 1,024-point k-mesh for the density of states): 11 s on 16 vCPUs (AMD EPYC).", "Together these used 30 vCPU-minutes."]}}